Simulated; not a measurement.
{"formula": "CrTi3S6", "space_group": "P-31c", "property": "Bader charges", "method": {"name": "r²SCAN, with Bader's analysis of the density", "program": "our DFT code", "known_error": "In our tests on over 100 crystals, our DFT code's and VASP's mean charges of an element differed by 0.01 e in the median, and by about 0.3 e at most, in perchlorates, where our DFT code's match a calculation with all the electrons."}, "notes": ["A Bader charge is not an oxidation state: in a salt it's usually smaller, and in an alloy it also counts how the atoms share the space.", "Our own script averages the atoms' charges, and gives any maximum of the density on a bond between two like atoms of a non-metal or metalloid to those atoms.", "Electrons between the atoms, as in an electride, count as an atom's unless the density has a maximum there.", "The remaining notes are on the crystal's structure and ground state.", "Without a U, r²SCAN can turn an insulating sulfide or selenide with moments into a metal, as r²SCAN did GaV₄S₈ in our tests, though most such metals had no gap in HSE06 either.", "r²SCAN can give a metal moments that are too large, or that the real one lacks, and can choose the wrong order."], "values": {"mean_charges_e": {"Cr": 1.3, "Ti": 1.75, "S": -1.09}, "mean_basin_volumes_Å3": {"Cr": 10.2, "Ti": 9.0, "S": 23.3}}, "structure": {"cell": {"a": 5.915, "c": 11.682}, "sites": [["Cr", "2c", "1/3", "2/3", 0.25], ["Ti", "2b", 0, 0, 0], ["Ti", "4f", "1/3", "2/3", 0.508], ["S", "12i", 0.0065, 0.3362, 0.1236]], "relaxed_in": "r²SCAN", "starting_structure": "a calculated one from the Open Quantum Materials Database"}, "ground_state": {"method": "r²SCAN", "program": "our DFT code", "energy_above_hull_meV_per_atom": 2, "magnetic_order": "antiferromagnetic"}, "run_times": {"this_property": ["Our DFT code, r²SCAN single point with Bader charges (20 atoms, 324 k-points, spin-polarised): 1.7 min on 16 vCPUs (Intel Xeon)."]}}